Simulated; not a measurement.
{"material": "amorphous Zn₆₄In₂₂Zr₁₄ oxide", "family": "amorphous oxide semiconductors", "design": {"base": "Zn", "second": "Zr", "second_percent": 14, "third": "In", "third_percent": 22, "fourth": null, "fourth_percent": 0}, "nominal_atomic_percent": {"In": 9.78, "O": 55.56, "Zn": 28.44, "Zr": 6.22}, "method": "One cell of this glass, which learned potentials quenched from the melt and DFT then relaxed. One cell's values scatter about the glass's. Springs kept the hot anions from pairing. So fast a quench leaves more disorder than a real glass has, and the composition may really crystallise or unmix. VASP then calculated the cells in r²SCAN+rVV10 at one k-point, without spin. A cell counts as relaxed if no force is over 0.15 eV/Å. A learned potential proposes how the ions follow a strain or a field, and directions in which it slides are pinned. That can leave one cell's modulus a fifth too high. The moduli are Voigt's averages, an upper bound. Neighbours are counted within 1.32 times the cation's usual distance to its three nearest anions, and their means are over the cations. The mean bond length averages each kind of bond's median. The formation energy is from the elements' crystals and molecules, whose runs had their own cutoff and k-meshes, with no correction. The electrons' responses are plain r²SCAN's. ε∞ is from our DFT code, by perturbation theory on a 3×3×3 mesh, with the cells as VASP had relaxed them. The ions' part of κ is VASP's, with Born charges from a finite field at one k-point. The spectrum is VASP's, of independent electrons on a 3×3×3 mesh, with the empty bands raised by HSE06's shift. Tauc's line is fitted where α is 30,000 to 200,000 per cm, and no gap is given where it ends well below the cells' lowest transitions. The index is at 633 nm, from our DFT code's ε∞, with that spectrum's dispersion.", "check_against_measurements": {"summary": "Against measurements on dense films and bulk glasses of oxides and oxynitrides, this method's mean error, and its root-mean-square error in a change, were: density 1% low and 5% (45 cases); Young's modulus 18% low and 21% (29 cases); index 1% high and 3% (34 cases); dielectric constant κ 3% low and 37% (76 cases); Tauc gap 13% low and 23% (31 cases, and 1 with no value). Over amorphous materials of all sorts, they were 1% high and 2% for 50 bond lengths, and 1% high and 13% for 53 coordination numbers. No formation energy or thermal conductivity was compared. Those cases had ε∞ from VASP's finite field at one k-point, so the index and κ with our DFT code's ε∞ haven't been compared with measurements.", "properties": {"density": {"bar": "met", "least_change_taken_as_resolved": "12%"}, "Young's modulus": {"bar": "missed, with an error in a change of 21% (23% among films), against a bar of 11% and 64% for predicting no change", "least_change_taken_as_resolved": "26%"}, "refractive index": {"bar": "missed, with an error in a change of 4.1% among films, against a bar of 3.5% and 19% for predicting no change", "least_change_taken_as_resolved": "7%"}, "dielectric constant κ": {"bar": "missed, with an error in a change of 37% (45% among films), against a bar of 15% and 90% for predicting no change", "least_change_taken_as_resolved": "57%"}, "mean bond length": {"bar": "missed, with an error in a change of 2.7% among films, against a bar of 2% and 22% for predicting no change", "least_change_taken_as_resolved": "4%"}, "mean coordination number": {"bar": "missed, with an error in a change of 13% (15% among films), against a bar of 10% and 69% for predicting no change", "least_change_taken_as_resolved": "17%"}}}, "atoms_in_the_cell": {"In": 10, "O": 55, "Zn": 28, "Zr": 6}, "density_g_per_cm3": 5.905, "youngs_modulus_gpa": 110.712, "mean_coordination": 4.727, "mean_bond_length_angstrom": 2.056, "formation_energy_ev_per_atom": -1.967, "static_dielectric_constant": 15.14, "refractive_index": 2.139, "bulk_modulus_gpa": 118.636, "shear_modulus_gpa": 41.173, "electronic_dielectric_constant": 4.354, "hse06_gap_between_levels_at_gamma_ev": 2.855, "failures": [], "structure_from_the_learned_potential": {"cubic_cell_side_angstrom": 10.763, "positions_angstrom": {"In": [[7.909, 10.477, 10.747], [5.993, 0.146, 2.673], [8.392, 8.312, 2.736], [1.882, 7.9, 7.812], [5.909, 5.735, 2.6], [10.52, 10.664, 8.486], [6.68, 3.022, 0.825], [9.445, 4.742, 2.111], [9.985, 7.948, 10.52], [4.464, 5.921, 10.211]], "O": [[8.988, 6.851, 6.173], [0.022, 5.122, 6.75], [9.389, 9.518, 1.15], [9.473, 0.013, 6.616], [10.173, 2.691, 1.733], [4.921, 1.628, 1.448], [3.859, 9.564, 0.816], [9.132, 8.996, 8.793], [10.287, 7.921, 3.654], [7.14, 4.137, 6.063], [1.099, 1.376, 8.018], [2.253, 6.475, 6.352], [5.747, 1.629, 4.162], [6.744, 8.337, 6.978], [7.864, 5.632, 8.65], [9.511, 0.834, 10.041], [1.487, 9.56, 9.005], [2.398, 3.001, 3.089], [1.613, 0.788, 0.85], [3.105, 4.46, 0.22], [9.479, 3.16, 8.265], [5.979, 5.012, 0.61], [0.839, 3.591, 9.784], [8.596, 4.158, 0.238], [9.736, 5.24, 4.08], [2.535, 4.063, 7.832], [0.163, 6.713, 9.149], [6.763, 9.273, 1.604], [4.055, 3.425, 5.626], [7.16, 6.874, 3.755], [0.626, 2.682, 5.567], [7.368, 4.028, 2.741], [3.956, 6.739, 1.939], [0.995, 8.39, 0.97], [5.036, 9.426, 3.934], [4.803, 6.588, 5.356], [2.776, 7.004, 9.609], [3.753, 1.39, 9.292], [0.282, 8.432, 6.231], [3.658, 9.31, 7.247], [8.796, 6.77, 1.143], [4.448, 4.454, 3.113], [1.759, 6.048, 3.768], [6.857, 2.68, 9.49], [0.719, 5.403, 1.382], [6.127, 0.666, 6.982], [7.912, 9.381, 4.8], [8.504, 1.643, 4.515], [6.041, 7.323, 9.969], [5.031, 5.406, 8.197], [7.6, 1.18, 1.529], [0.099, 0.311, 3.439], [2.425, 8.872, 4.03], [3.128, 0.85, 5.867], [6.18, 10.289, 9.59]], "Zn": [[7.169, 3.072, 4.451], [2.808, 3.072, 9.546], [3.479, 0.742, 0.412], [7.515, 0.419, 5.634], [1.094, 1.923, 2.281], [0.433, 10.214, 1.502], [10.259, 1.228, 5.269], [5.507, 8.883, 0.084], [3.622, 9.874, 5.281], [6.116, 8.082, 5.011], [5.523, 9.636, 7.773], [7.569, 5.922, 10.561], [0.718, 7.122, 2.356], [3.772, 8.615, 2.535], [2.742, 0.317, 7.861], [4.9, 1.741, 5.99], [7.554, 3.758, 7.956], [3.137, 7.173, 4.677], [4.397, 2.578, 3.095], [0.577, 9.425, 4.424], [1.333, 5.519, 10.214], [6.426, 6.783, 8.054], [8.027, 5.524, 5.074], [5.684, 1.35, 8.911], [9.584, 5.919, 7.998], [9.129, 1.365, 2.72], [2.464, 8.716, 10.533], [2.41, 2.469, 5.033]], "Zr": [[2.705, 4.946, 2.236], [8.82, 8.774, 6.623], [9.846, 2.8, 10.26], [0.194, 6.401, 5.243], [3.899, 5.116, 6.623], [0.636, 3.319, 7.487]]}}, "structure_relaxed_by_dft": {"cubic_cell_side_angstrom": 10.741, "positions_angstrom": {"In": [[7.901, 10.444, 10.713], [5.981, 0.141, 2.66], [8.38, 8.308, 2.737], [1.876, 7.872, 7.793], [5.894, 5.73, 2.604], [10.497, 10.65, 8.47], [6.663, 3.015, 0.827], [9.423, 4.737, 2.109], [9.972, 7.929, 10.503], [4.455, 5.907, 10.198]], "O": [[8.973, 6.843, 6.156], [0.025, 5.118, 6.731], [9.374, 9.502, 1.156], [9.441, 0.022, 6.602], [10.154, 2.692, 1.738], [4.913, 1.634, 1.454], [3.86, 9.56, 0.82], [9.092, 8.99, 8.791], [10.265, 7.908, 3.654], [7.1, 4.136, 6.062], [1.093, 1.376, 7.974], [2.251, 6.453, 6.323], [5.739, 1.601, 4.162], [6.729, 8.321, 6.951], [7.848, 5.624, 8.632], [9.505, 0.835, 10.034], [1.483, 9.546, 8.983], [2.403, 2.994, 3.087], [1.613, 0.793, 0.846], [3.105, 4.433, 0.213], [9.45, 3.154, 8.264], [5.963, 5.004, 0.618], [0.842, 3.591, 9.751], [8.569, 4.145, 0.24], [9.727, 5.223, 4.076], [2.53, 4.066, 7.814], [0.169, 6.719, 9.11], [6.753, 9.241, 1.602], [4.057, 3.394, 5.621], [7.159, 6.861, 3.742], [0.608, 2.705, 5.539], [7.348, 4.021, 2.744], [3.941, 6.719, 1.89], [0.999, 8.373, 0.961], [5.022, 9.398, 3.912], [4.809, 6.56, 5.332], [2.781, 6.998, 9.583], [3.736, 1.373, 9.258], [0.282, 8.427, 6.233], [3.646, 9.264, 7.223], [8.778, 6.763, 1.143], [4.432, 4.467, 3.139], [1.76, 6.034, 3.746], [6.823, 2.672, 9.477], [0.714, 5.395, 1.368], [6.111, 0.648, 6.974], [7.904, 9.374, 4.775], [8.485, 1.649, 4.504], [6.035, 7.307, 9.938], [5.034, 5.381, 8.189], [7.582, 1.169, 1.519], [0.107, 0.323, 3.434], [2.41, 8.842, 4.008], [3.096, 0.83, 5.841], [6.162, 10.258, 9.572]], "Zn": [[7.14, 3.069, 4.453], [2.808, 3.06, 9.521], [3.477, 0.753, 0.411], [7.492, 0.43, 5.617], [1.089, 1.91, 2.303], [0.438, 10.195, 1.488], [10.235, 1.231, 5.266], [5.491, 8.849, 0.092], [3.619, 9.842, 5.258], [6.114, 8.063, 4.99], [5.501, 9.595, 7.774], [7.55, 5.913, 10.54], [0.722, 7.113, 2.354], [3.744, 8.588, 2.517], [2.726, 0.294, 7.838], [4.878, 1.707, 5.988], [7.523, 3.747, 7.953], [3.141, 7.156, 4.665], [4.402, 2.588, 3.113], [0.572, 9.415, 4.427], [1.34, 5.516, 10.173], [6.417, 6.769, 8.024], [8.005, 5.513, 5.07], [5.664, 1.338, 8.892], [9.561, 5.913, 7.977], [9.107, 1.352, 2.71], [2.471, 8.715, 10.508], [2.396, 2.472, 5.033]], "Zr": [[2.69, 4.922, 2.22], [8.796, 8.763, 6.617], [9.839, 2.797, 10.26], [0.206, 6.393, 5.224], [3.91, 5.096, 6.609], [0.621, 3.324, 7.472]]}}, "run_times": ["melt and quench on the learned potential PET-MAD-S 1.6, 6 runs (99 to 104 atoms): 2,158 to 5,871 s each on 16 vCPUs (AMD EPYC, Intel Xeon).", "r²SCAN response to a field in our DFT code, 4 runs (99 to 104 atoms): 26 to 29 s each on one H100."]}